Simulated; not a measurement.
{"property": "capture of carriers at a defect's level", "host": "α-Al₂O₃", "formula": "Al2O3", "space_group": "R-3c", "defect": "Zn on a site of Al next to an interstitial H", "symbol": "Zn_Al–H_i", "level": "(-1/-2)", "series": ["Capture at the levels of Zn_Al–H_i in α-Al₂O₃", "Capture at the (-1/-2) level of Zn_Al in α-Al₂O₃, alone and with a neighbouring defect", "Capture at the (-1/-2) level of H_i in α-Al₂O₃, alone and with a neighbouring defect"], "method": "Every value is calculated by DFT, and not measured, in our plane-wave PAW DFT code. Each is under its method's name: the screened hybrid HSE06; DD-r²SCAN, which is r²SCAN with a share of 1/ε∞ = 0.322 of unscreened exact exchange; the middle-range hybrid HISS; or plain r²SCAN, whose gap is too narrow. The cell has 190 sites, on r²SCAN's lattice, with one mean-value k-point and smooth cutoffs centred on 510 eV (HSE06 and HISS) and 540 eV (DD-r²SCAN and r²SCAN). Each charge's start came from a search of many sites, shapes and spins in r²SCAN and HSE06, on an earlier build. HSE06 relaxed those starts. To find two states that a downhill path joins, one charge's structure is then given the other charge and relaxed. Each method relaxed both states at those spins, and followed each along the line through the minima, with closed shells kept unpolarised. Lower electronic states were searched for at both minima's structures, and not at the other points. The points take a looser SCF tolerance than the default, which moved a test's energy by under 0.2 meV. Where the carrier leaves its orbital on the defect, the difference of the two curves is extended as a straight line. Levels have Kumagai and Oba's correction (Phys. Rev. B 89, 195205), and count from that method's own band edges. The ions beyond the cell are added, as a second vibration that a point charge displaces, to the relaxation energies, Huang–Rhys factors, light, barriers and cross-sections. Cross-sections follow Alkauskas, Yan and Van de Walle (Phys. Rev. B 90, 075202), on each method's anharmonic curves. All take HSE06's electron–phonon coupling with the bands within 26 meV of the edge, uncorrected for the cell's charge, and a point charge's Sommerfeld factor at HSE06's harmonic mean mass. That analysis is by our own code. There is no spin–orbit coupling, dispersion term, vibrational entropy or narrowing of the gap by vibrations.", "lab_check": {"result": "This kind missed most of the marks that were set before it was compared with measurements. Only its levels passed. The figures are HSE06's, mostly for Si, Ge and GaN, and no gate oxide or silicon nitride was checked.", "levels": "Passed in HSE06 and DD-r²SCAN, and missed in the other two. 55 of 57 were found, and missed by 0.13 eV on average (10% of the gap), and by up to 0.67. DD-r²SCAN's missed by 0.13, HISS's by 0.18 and r²SCAN's by 0.28. Differences within a host missed by 0.14 eV, which is 90% of their mean size, though those over 0.2 eV had the right sign in 93% of pairs. The only three in oxides (Ga₂O₃ and ZnO) were all about 0.4 eV too shallow (34 to 71% of their depth). HSE06's gaps of GaN and AlN are 8% too narrow, and the other hybrids' 5 to 16% too wide. Oxides' gaps may be further off.", "relaxation_energies": "Missed. 20 were too large by 0.17 eV on average (53% of the measured mean), as an offset and not a factor, and the other hybrids' were larger still. In GaN about 0.07 eV of that comes from how the measured ones are defined. Changes within a host were good to 28%, and those over 0.1 eV had the right sign in 96% of pairs. Ten phonon energies were 37% too low, largely as they leave out the ions beyond the cell.", "light": "Missed. All 16 energies were too low, by 0.45 eV on average (17%; DD-r²SCAN's missed by 12% and HISS's by 11%) and by up to 1.3 in ZnO, though changes over 0.2 eV within a host all had the right sign. Ten widths in GaN were within 11% on average, but their order was unreliable.", "cross_sections": "Missed badly. 30 of 44 got a value. The 16 that release under three times their relaxation energy were off by a median factor of 10, and by up to 10⁵. The other 14 were off by a median factor of about 6,000, and by up to 10¹⁰ or more, nearly all too low, as were all 7 at attractive centres.", "barriers": "Missed. The cross-sections' own had a value for only 11, which missed by 0.02 eV on average, or as much as their size. Of the 16 classical barriers on the curves, 8 were under 0.1 eV, and the rest were 0.12 to 2.3 eV. So a high barrier or a small cross-section here doesn't show that the real capture is slow."}, "known_error": "A random sample, of 69 levels of 25 defects, was repeated in HSE06 in a cell about twice as large, at one k-point. In gaps over 2 eV the levels moved by 0.3% of the gap on average, the relaxation energies by 1.5% of their mean and the barriers by 5% of theirs. In narrower gaps those were 1.3%, 7% and 27%, the last mostly in a few cases. Cross-sections typically moved under twofold, but at worst by over 10⁵ (in Ge). By the later, fuller set of those repeats, about one in nine distances between the minima, and one in seven Huang–Rhys factors, moved by 10% or more. Searching 26 crossings in all coordinates changed their barriers by about 20% of their mean, and lowered 5 by over 0.1 eV. In a small cell, VASP's HSE06 repeated 172 sums of the two relaxation energies to 0.3% of their mean in the wider gaps, and to 0.5% in the narrower. In one more it ended in another electronic state, and was 55% higher. A barrier that rests on an extended curve is rough. Searching 61 defects again, with three times the random moves, found a lower state at 7 of their 183 stable charges (4%).", "definitions": "Q is the mass-weighted distance along the straight line from the higher charge's minimum (x = 0) to the lower's (x = 1). A charge's relaxation energy is its energy at the other's structure above its own minimum. Its phonon energy is from the cell's curvature along Q about that minimum, and its Huang–Rhys factor counts the phonons in its relaxation. A barrier on the curves is the least classical energy at which the two states meet, with the carrier at its band's edge. Tunnelling or a crossing off the line can make a real activation energy far lower, and a repulsive centre's field adds to it. Marcus's is (released − λ)²/4λ, for the mean relaxation energy λ, where the two are within twofold. A capture is inverted if it releases more than the final charge's relaxation energy. Light's energies are vertical ones, between the level and that band's edge. They're given where they lie in the gap and both charges keep the carrier on the defect, and don't show that it glows. A width is at half height, for a Gaussian. It takes one vibration along the line for all those in the cell, and so is narrower than they would give wherever soft and stiff ones both take part. A cross-section is for direct capture by many phonons alone, into one final structure, and is the coefficient over √(3kT/m), with the density-of-states mass. It leaves out capture through excited or hydrogen-like states, other vibrations, Auger capture and light, so a real one can be far larger. The carrier is taken to be in its band, though many oxides trap holes by themselves. A host's atom between the sites, with an empty site beside it, has sometimes just swung aside by about 1 Å, with its bonds whole. A small v is a vacancy.", "notes_with_values_in_HSE06_unless_they_name_another_method": ["Some of these results are doubtful; see the notes after them."], "band_gap_eV": {"HSE06": 8.11, "DD-r²SCAN": 10.15, "HISS": 9.45, "r²SCAN": 7.15}, "level_above_valence_band_eV": {"HSE06": 5.25, "DD-r²SCAN": 6.38, "HISS": 5.9, "r²SCAN": 4.53}, "distance_between_the_minima_u½Å": {"HSE06": 2.6, "DD-r²SCAN": 2.74, "HISS": 2.74, "r²SCAN": 2.55}, "longest_move_of_an_atom_Å": {"HSE06": 0.27, "DD-r²SCAN": 0.3, "HISS": 0.29, "r²SCAN": 0.27}, "part_of_each_relaxation_energy_from_ions_beyond_the_cell_eV": 0.39, "states": [{"charge": -1, "net_spin_μB": 1, "structure_in_HSE06": "One Zn lies on a 6-fold site of Al, with 1 H at 1.77 Å and 6 O at 1.99 to 2.15 Å. One H lies between the sites, with 1 Zn at 1.77 Å, 1 Al at 1.96 Å and 6 O at 2.04 to 2.11 Å. Those two atoms are 1.77 Å apart.", "relaxation_energy_eV": {"HSE06": 1.99, "DD-r²SCAN": 2.21, "HISS": 2.21, "r²SCAN": 1.87}, "phonon_energy_meV": {"HSE06": 45, "DD-r²SCAN": 45, "HISS": 45, "r²SCAN": 44}, "Huang_Rhys_factor": {"HSE06": 39.0, "DD-r²SCAN": 44.0, "HISS": 44.0, "r²SCAN": 37.0}}, {"charge": -2, "net_spin_μB": 0, "structure_in_HSE06": "One Zn lies 0.33 Å from a 6-fold site of Al, with 1 H at 1.65 Å and 6 O at 1.99 to 2.29 Å. One H lies between the sites, with 1 Al at 1.60 Å and 1 Zn at 1.65 Å. Those two atoms are 1.65 Å apart.", "relaxation_energy_eV": {"HSE06": 2.09, "DD-r²SCAN": 2.29, "HISS": 2.3, "r²SCAN": 2.01}, "phonon_energy_meV": {"HSE06": 50, "DD-r²SCAN": 51, "HISS": 51, "r²SCAN": 51}, "Huang_Rhys_factor": {"HSE06": 37.0, "DD-r²SCAN": 41.0, "HISS": 41.0, "r²SCAN": 35.0}}], "electron_capture": {"reaction": "Zn_Al–H_i(-1) + e⁻ → Zn_Al–H_i(-2)", "centre": "repulsive", "energy_released_eV": {"HSE06": 2.87, "DD-r²SCAN": 3.77, "HISS": 3.55, "r²SCAN": 2.62}, "barrier_on_the_curves_eV": {"HSE06": 0.09, "r²SCAN": 0.06}, "Marcus's_barrier_eV": {"HSE06": 0.08, "DD-r²SCAN": 0.26, "HISS": 0.18, "r²SCAN": 0.06}, "emitted_light_eV": {"HSE06": 0.77, "DD-r²SCAN": 1.48, "HISS": 1.24, "r²SCAN": 0.61}, "its_width_at_0_K_eV": {"DD-r²SCAN": 0.81, "HISS": 0.81}, "absorbed_light_that_frees_the_carrier_eV": {"HSE06": 4.85, "DD-r²SCAN": 5.98, "HISS": 5.76, "r²SCAN": 4.49}, "direct_multiphonon_cross_section_at_300_K_cm²": {"HSE06": 1.1e-16, "DD-r²SCAN": 1.6e-18, "HISS": 9.8e-18, "r²SCAN": 2.2e-16}, "its_range_among_the_hybrids_in_decades": 1.8, "in_HSE06": {"coupling_eV_per_u½Å": 0.11, "coupling_taken_at": "Zn_Al–H_i(-2)", "Sommerfeld_factor_at_300_K": 0.011, "coefficient_at_300_K_cm³_per_s": 2.2e-09, "cross_section_cm²": {"150 K": 2.2e-17, "450 K": 2.8e-16}, "its_activation_energy_near_300_K_eV": 0.06}}, "hole_capture": {"reaction": "Zn_Al–H_i(-2) + h⁺ → Zn_Al–H_i(-1)", "centre": "attractive", "energy_released_eV": {"HSE06": 5.25, "DD-r²SCAN": 6.38, "HISS": 5.9, "r²SCAN": 4.53}, "barrier_on_the_curves_eV": {"DD-r²SCAN": "over 2.5", "HISS": "over 2.5"}, "Marcus's_barrier_eV": {"HSE06": 1.26, "DD-r²SCAN": 1.89, "HISS": 1.47, "r²SCAN": 0.87}, "emitted_light_eV": {"HSE06": 3.26, "DD-r²SCAN": 4.17, "HISS": 3.69, "r²SCAN": 2.66}, "its_width_at_0_K_eV": {"HSE06": 0.77, "DD-r²SCAN": 0.81, "HISS": 0.8, "r²SCAN": 0.74}, "absorbed_light_that_frees_the_carrier_eV": {"HSE06": 7.34, "DD-r²SCAN": 8.67, "HISS": 8.2, "r²SCAN": 6.54}, "doubts_on_the_cross_section": "An attractive centre often captures much faster through its hydrogen-like states.", "direct_multiphonon_cross_section_at_300_K_cm²": {"HSE06": "under 1e-24", "DD-r²SCAN": "under 1e-24", "HISS": "under 1e-24", "r²SCAN": 1.1e-22}, "in_HSE06": {"coupling_eV_per_u½Å": 0.029, "coupling_taken_at": "Zn_Al–H_i(-1)", "Sommerfeld_factor_at_300_K": 31.0}}, "agreement_between_methods": {"the_level_lies": {"in the gap's upper half": "HSE06, DD-r²SCAN, HISS and r²SCAN"}, "the_lower_barrier_on_the_curves_is": {"the electron's": "HSE06, DD-r²SCAN, HISS and r²SCAN"}, "the_electron's_capture_is": {"inverted": "HSE06, DD-r²SCAN, HISS and r²SCAN"}, "the_hole's_capture_is": {"inverted": "HSE06, DD-r²SCAN, HISS and r²SCAN"}, "range_of_λ_among_the_hybrids_as_percent_of_its_mean": 10}, "atoms_in_HSE06": {"orbital_that_takes_the_carrier": "By Löwdin's projections at x = 0.5 and one k-point, which can make like atoms differ, it has 51% on H1 (mostly s), 6% on O4 (mostly p), 6% on O5 (mostly p), 6% on O6 (mostly p), 6% on O3 (mostly p) and 6% on O2 (mostly p), and 1% on the half of the atoms that is furthest from the defect.", "bonds_and_near_distances_that_change_most_Å_from_-1_to_-2": ["Al1–H1 1.957 → 1.601", "O12–Al1 1.971 → 2.157", "Al1–O11 1.971 → 2.157", "Al1–O10 1.971 → 2.157", "O8–Zn1 2.153 → 2.293", "O7–Zn1 2.152 → 2.293"], "columns": "atom | place at x = 0, in Å from the defect's middle | move to x = 1, in Å | moments at x = 0 and 1, in μB | Bader charges likewise", "nearest_atoms": ["Zn1 | 0.00 0.00 -0.89 | 0.00 0.00 0.21 | 0.10 0.00 | 1.35 1.32", "H1 | 0.00 0.00 0.89 | 0.00 0.00 0.08 | 0.39 0.00 | -0.05 -0.68", "Al1 | 0.00 0.00 2.84 | 0.00 0.00 -0.27 | 0.06 0.00 | 2.58 2.56", "O1 | -0.81 1.66 -0.15 | -0.04 0.07 -0.02 | 0.06 0.00 | -1.63 -1.66", "O2 | 1.84 -0.12 -0.15 | 0.08 0.00 -0.02 | 0.06 0.00 | -1.63 -1.66", "O3 | -1.03 -1.53 -0.15 | -0.04 -0.07 -0.02 | 0.06 0.00 | -1.63 -1.66", "O4 | 0.75 -1.52 2.03 | 0.06 -0.11 0.04 | 0.06 0.00 | -1.71 -1.73", "O5 | 0.94 1.41 2.03 | 0.06 0.11 0.04 | 0.06 0.00 | -1.71 -1.73", "O6 | -1.69 0.11 2.03 | -0.12 0.00 0.04 | 0.06 0.00 | -1.71 -1.73", "O7 | -1.52 -0.02 -2.41 | 0.00 0.01 0.01 | 0.00 0.00 | -1.68 -1.69", "O8 | 0.74 1.33 -2.41 | 0.01 -0.01 0.01 | 0.00 0.00 | -1.68 -1.69", "O9 | 0.78 -1.30 -2.41 | -0.01 -0.01 0.01 | 0.00 0.00 | -1.68 -1.69", "O10 | 1.46 0.00 4.17 | 0.01 -0.01 -0.02 | 0.00 0.00 | -1.73 -1.72", "O11 | -0.73 -1.26 4.17 | -0.01 -0.01 -0.02 | 0.00 0.00 | -1.73 -1.72", "O12 | -0.73 1.26 4.17 | 0.00 0.01 -0.02 | 0.00 0.00 | -1.73 -1.72"]}, "curves_in_HSE06": {"columns": "x | Q in u½Å | the cell's energy in eV above its own minimum, of Zn_Al–H_i(-1) | of Zn_Al–H_i(-2). Brackets mark a point that the curve leaves out, as one charge's electrons are changing their state there or before it, and a dash one that wasn't obtained.", "points": ["-1.22 | -3.18 | 2.610 | (6.724)", "-0.91 | -2.36 | 1.410 | (5.226)", "-0.60 | -1.57 | 0.608 | 3.908", "-0.30 | -0.77 | 0.144 | 2.707", "0.00 | 0.00 | 0.000 | 1.697", "0.25 | 0.65 | 0.099 | 0.997", "0.50 | 1.30 | 0.397 | 0.464", "0.75 | 1.95 | 0.892 | 0.122", "1.00 | 2.60 | 1.593 | 0.000", "1.27 | 3.31 | 2.605 | 0.162", "1.52 | 3.95 | 3.769 | 0.624", "1.76 | 4.57 | 5.160 | 1.428", "2.00 | 5.19 | (6.814) | 2.636"]}, "host_crystal": {"primitive_cell_Å": ["-4.7596 0.0000 0.0000", "2.3798 -4.1219 0.0000", "-2.3798 1.3740 4.3321"], "supercell_matrix": [[-2, -3, -1], [0, 2, -1], [3, 0, -1]], "nearest_image_Å": 12.7, "means_over_directions_in_r²SCAN": {"optical_permittivity": 3.1, "static_permittivity": 10.1, "mean_longitudinal_optical_phonon_meV": 108}, "masses_of_one_band_and_valley_in_HSE06": {"electron": {"density_of_states": 0.38, "harmonic_mean": 0.38}, "hole": {"density_of_states": 2.1, "harmonic_mean": 0.9}}}, "notes_on_the_results": {"notes_with_values_in_HSE06_unless_they_name_another_method": ["Zn_Al–H_i(-1) is never the lowest charge (a negative U), by at least 0.78 eV: 0 and -2 are equal at 6.03 eV from the valence band's edge.", "In the search for starts this pair at -2 lay above its separated parts at every Fermi level, so there it isn't bound, and would last only while they can't move."]}, "run_times": ["HSE06 relaxation and search for lower electronic states in our DFT code, 3 runs (191 atoms): 18 to 45 s each on one H100.", "HSE06 in our DFT code: both charges' relaxations, the points of both curves, and the searches for lower electronic states (191 atoms): 154 s on one H100.", "HSE06 relaxation of the perfect supercell, and band edges in the primitive cell, in our DFT code (190 atoms): 22 s on one H200.", "HSE06 electron–phonon couplings with the band edges in our DFT code (191 atoms): 112 s on one H100.", "DD-r²SCAN in our DFT code: both charges' relaxations, the points of both curves, and the searches for lower electronic states (191 atoms): 193 s on one H100.", "DD-r²SCAN relaxation of the perfect supercell, and band edges in the primitive cell, in our DFT code (190 atoms): 14 s on one H200.", "HISS in our DFT code: both charges' relaxations, the points of both curves, and the searches for lower electronic states (191 atoms): 206 s on one H100.", "HISS relaxation of the perfect supercell, and band edges in the primitive cell, in our DFT code (190 atoms): 28 s on one H200.", "r²SCAN in our DFT code: both charges' relaxations, the points of both curves, and the searches for lower electronic states (191 atoms): 635 s on 32 vCPUs (AMD EPYC 9755).", "r²SCAN relaxation of the perfect supercell, and band edges in the primitive cell, in our DFT code (190 atoms): 12 s on 32 vCPUs (AMD EPYC)."]}